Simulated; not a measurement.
{"series": "A film of a wurtzite-type crystal (0001), 8 cation planes thick, at the polar bulk's lattice, between SrO-ended SrRuO₃(001) electrodes", "what_changes": "the film", "about": "These values are gathered from the members' own records, and the series may have further members that aren't given here. A pair of members is compared in the methods that have both. The methods disagree on it if two put it in opposite orders, each by more than any stated margin, and it's otherwise too close to tell if one is within that margin. Signs are counted likewise. A percentage is null where the mean size is within the margin. Agreement between methods doesn't show that they're right.", "quantities": [{"quantity": "the electron barrier at the top electrode, with the polarisation pointing towards it, with HSE06's band edges, in eV", "methods_and_checks": ["Each is a shorted, periodic stack at 0 K, relaxed in r²SCAN+rVV10 in VASP from one domain, with interfaces that the learned potential PET-MAD proposed. The other methods are single points on that structure. The electrodes are strained onto the film, by amounts and in cells that can differ between members. An alloy is one ordered arrangement. A stack with an electrode of pure Fe, Co or Ni has collinear spin, and any other has no spin, even if it's magnetic. A barrier is the distance from the Fermi level to the film's band edge, extrapolated to its outermost cations along the straight line of the electrostatic potential at its middle's atoms, whose slope is the field. In a polar (001) fluorite that line is fitted with a tail from each face, which falls to 31% a plane, so its field is the one that the middle would have without the faces' distortions. The values with HSE06's edges are r²SCAN+rVV10's, moved by HSE06's shift of the edge in the film's bulk, so for one bulk their changes are r²SCAN+rVV10's own. These ideal interfaces miss our marks against measured ones, which are rough, oxidised and full of defects. Our 52 barriers with HSE06's edges are a mean of 0.6 eV (28%) off, counting three that we couldn't calculate as wholly wrong, and their changes between electrodes 0.47 eV (94%), with 71% of signs right. In GaN the Fermi level always came out too near the valence band, by up to 1.2 eV. In our own tests, HSE06 in the whole stack differed from its edges alone by a mean of 0.15 eV, and by up to 0.7 (25%). An electrode twice as thick moved two stacks' barriers by up to 0.07 eV (3%), and Quantum ESPRESSO matched VASP's PBEsol barriers to a mean of 0.01 eV (under 1%). Faces of nearly the same energy can have very different barriers, and the search can miss a lower one. Between HfO₂, Hf₀.₅Zr₀.₅O₂ and ZrO₂ on one electrode, beyond the usual shift between those films, 30% of the barriers differed by over 0.25 eV (14% of their mean), and the worst by 2.5 eV, which can reverse the change on switching. So such a difference may come from the face that was found, and not from the film or electrode."], "members": [{"member": "AlN", "note": "Its cell has 75 Å², with an electrode strained by up to 3%. It has doubts on a distorted electrode and spin. ", "HSE06's edges on r²SCAN+rVV10's line-up": 0.19}, {"member": "GaN", "note": "Its cell has 79 Å², with an electrode strained by up to 3%. It has doubts on a distorted electrode and spin. ", "HSE06's edges on r²SCAN+rVV10's line-up": -0.3}]}, {"quantity": "the electron barrier at the top electrode, with the polarisation pointing towards it, in eV", "methods_and_checks": ["Each is a shorted, periodic stack at 0 K, relaxed in r²SCAN+rVV10 in VASP from one domain, with interfaces that the learned potential PET-MAD proposed. The other methods are single points on that structure. The electrodes are strained onto the film, by amounts and in cells that can differ between members. An alloy is one ordered arrangement. A stack with an electrode of pure Fe, Co or Ni has collinear spin, and any other has no spin, even if it's magnetic. A barrier is the distance from the Fermi level to the film's band edge, extrapolated to its outermost cations along the straight line of the electrostatic potential at its middle's atoms, whose slope is the field. In a polar (001) fluorite that line is fitted with a tail from each face, which falls to 31% a plane, so its field is the one that the middle would have without the faces' distortions. These ideal interfaces miss our marks against measured ones, which are rough, oxidised and full of defects. Our 52 barriers with HSE06's edges are a mean of 0.6 eV (28%) off, counting three that we couldn't calculate as wholly wrong, and their changes between electrodes 0.47 eV (94%), with 71% of signs right. In GaN the Fermi level always came out too near the valence band, by up to 1.2 eV. In our own tests, HSE06 in the whole stack differed from its edges alone by a mean of 0.15 eV, and by up to 0.7 (25%). An electrode twice as thick moved two stacks' barriers by up to 0.07 eV (3%), and Quantum ESPRESSO matched VASP's PBEsol barriers to a mean of 0.01 eV (under 1%). Faces of nearly the same energy can have very different barriers, and the search can miss a lower one. Between HfO₂, Hf₀.₅Zr₀.₅O₂ and ZrO₂ on one electrode, beyond the usual shift between those films, 30% of the barriers differed by over 0.25 eV (14% of their mean), and the worst by 2.5 eV, which can reverse the change on switching. So such a difference may come from the face that was found, and not from the film or electrode."], "members": [{"member": "AlN", "note": "Its cell has 75 Å², with an electrode strained by up to 3%. It has doubts on a distorted electrode and spin. ", "r²SCAN+rVV10": 0.1, "PBEsol": -0.12, "LDA": -0.04, "RPBE": -0.1, "TASK": 0.73}, {"member": "GaN", "note": "Its cell has 79 Å², with an electrode strained by up to 3%. It has doubts on a distorted electrode and spin. ", "r²SCAN+rVV10": -0.67, "PBEsol": -0.78, "LDA": -0.75, "RPBE": -0.75}], "agreement": {"margin": 0.05, "all methods": {"on_each_member's_sign": {"agree": 1, "disagree": 1}, "on_each_pair's_order": {"agree": 1, "disagree": 0}}, "PBEsol against r²SCAN+rVV10": {"on_each_member's_sign": {"agree": 1, "disagree": 1}, "on_each_pair's_order": {"agree": 1, "disagree": 0}, "mean_difference": -0.165, "mean_absolute_difference_as_percent_of_the_mean_size": 42.9, "mean_absolute_difference_in_changes_between_members_as_percent_of_their_mean_size": 14.3}, "LDA against r²SCAN+rVV10": {"on_each_member's_sign": {"agree": 1, "disagree": 0, "too_close_to_tell": 1}, "on_each_pair's_order": {"agree": 1, "disagree": 0}, "mean_difference": -0.11, "mean_absolute_difference_as_percent_of_the_mean_size": 28.6, "mean_absolute_difference_in_changes_between_members_as_percent_of_their_mean_size": 7.8}, "RPBE against r²SCAN+rVV10": {"on_each_member's_sign": {"agree": 1, "disagree": 1}, "on_each_pair's_order": {"agree": 1, "disagree": 0}, "mean_difference": -0.14, "mean_absolute_difference_as_percent_of_the_mean_size": 36.4, "mean_absolute_difference_in_changes_between_members_as_percent_of_their_mean_size": 15.6}}}, {"quantity": "the electron barrier at the top electrode, with the polarisation pointing away from it, with HSE06's band edges, in eV", "methods_and_checks": ["Each is a shorted, periodic stack at 0 K, relaxed in r²SCAN+rVV10 in VASP from one domain, with interfaces that the learned potential PET-MAD proposed. The other methods are single points on that structure. The electrodes are strained onto the film, by amounts and in cells that can differ between members. An alloy is one ordered arrangement. A stack with an electrode of pure Fe, Co or Ni has collinear spin, and any other has no spin, even if it's magnetic. A barrier is the distance from the Fermi level to the film's band edge, extrapolated to its outermost cations along the straight line of the electrostatic potential at its middle's atoms, whose slope is the field. In a polar (001) fluorite that line is fitted with a tail from each face, which falls to 31% a plane, so its field is the one that the middle would have without the faces' distortions. The values with HSE06's edges are r²SCAN+rVV10's, moved by HSE06's shift of the edge in the film's bulk, so for one bulk their changes are r²SCAN+rVV10's own. These ideal interfaces miss our marks against measured ones, which are rough, oxidised and full of defects. Our 52 barriers with HSE06's edges are a mean of 0.6 eV (28%) off, counting three that we couldn't calculate as wholly wrong, and their changes between electrodes 0.47 eV (94%), with 71% of signs right. In GaN the Fermi level always came out too near the valence band, by up to 1.2 eV. In our own tests, HSE06 in the whole stack differed from its edges alone by a mean of 0.15 eV, and by up to 0.7 (25%). An electrode twice as thick moved two stacks' barriers by up to 0.07 eV (3%), and Quantum ESPRESSO matched VASP's PBEsol barriers to a mean of 0.01 eV (under 1%). Faces of nearly the same energy can have very different barriers, and the search can miss a lower one. Between HfO₂, Hf₀.₅Zr₀.₅O₂ and ZrO₂ on one electrode, beyond the usual shift between those films, 30% of the barriers differed by over 0.25 eV (14% of their mean), and the worst by 2.5 eV, which can reverse the change on switching. So such a difference may come from the face that was found, and not from the film or electrode."], "members": [{"member": "AlN", "note": "Its cell has 75 Å², with an electrode strained by up to 3%. It has doubts on a distorted electrode and spin. ", "HSE06's edges on r²SCAN+rVV10's line-up": 5.16}, {"member": "GaN", "note": "Its cell has 79 Å², with an electrode strained by up to 3%. It has doubts on a distorted electrode and spin. ", "HSE06's edges on r²SCAN+rVV10's line-up": 2.94}]}, {"quantity": "the electron barrier at the top electrode, with the polarisation pointing away from it, in eV", "methods_and_checks": ["Each is a shorted, periodic stack at 0 K, relaxed in r²SCAN+rVV10 in VASP from one domain, with interfaces that the learned potential PET-MAD proposed. The other methods are single points on that structure. The electrodes are strained onto the film, by amounts and in cells that can differ between members. An alloy is one ordered arrangement. A stack with an electrode of pure Fe, Co or Ni has collinear spin, and any other has no spin, even if it's magnetic. A barrier is the distance from the Fermi level to the film's band edge, extrapolated to its outermost cations along the straight line of the electrostatic potential at its middle's atoms, whose slope is the field. In a polar (001) fluorite that line is fitted with a tail from each face, which falls to 31% a plane, so its field is the one that the middle would have without the faces' distortions. These ideal interfaces miss our marks against measured ones, which are rough, oxidised and full of defects. Our 52 barriers with HSE06's edges are a mean of 0.6 eV (28%) off, counting three that we couldn't calculate as wholly wrong, and their changes between electrodes 0.47 eV (94%), with 71% of signs right. In GaN the Fermi level always came out too near the valence band, by up to 1.2 eV. In our own tests, HSE06 in the whole stack differed from its edges alone by a mean of 0.15 eV, and by up to 0.7 (25%). An electrode twice as thick moved two stacks' barriers by up to 0.07 eV (3%), and Quantum ESPRESSO matched VASP's PBEsol barriers to a mean of 0.01 eV (under 1%). Faces of nearly the same energy can have very different barriers, and the search can miss a lower one. Between HfO₂, Hf₀.₅Zr₀.₅O₂ and ZrO₂ on one electrode, beyond the usual shift between those films, 30% of the barriers differed by over 0.25 eV (14% of their mean), and the worst by 2.5 eV, which can reverse the change on switching. So such a difference may come from the face that was found, and not from the film or electrode."], "members": [{"member": "AlN", "note": "Its cell has 75 Å², with an electrode strained by up to 3%. It has doubts on a distorted electrode and spin. ", "r²SCAN+rVV10": 5.07, "PBEsol": 4.38, "LDA": 4.47, "RPBE": 4.49, "TASK": 6.2}, {"member": "GaN", "note": "Its cell has 79 Å², with an electrode strained by up to 3%. It has doubts on a distorted electrode and spin. ", "r²SCAN+rVV10": 2.57, "PBEsol": 2.15, "LDA": 2.2, "RPBE": 2.25}], "agreement": {"margin": 0.05, "all methods": {"on_each_member's_sign": {"agree": 2, "disagree": 0}, "on_each_pair's_order": {"agree": 1, "disagree": 0}}, "PBEsol against r²SCAN+rVV10": {"on_each_member's_sign": {"agree": 2, "disagree": 0}, "on_each_pair's_order": {"agree": 1, "disagree": 0}, "mean_difference": -0.555, "mean_absolute_difference_as_percent_of_the_mean_size": 14.5, "mean_absolute_difference_in_changes_between_members_as_percent_of_their_mean_size": 10.8}, "LDA against r²SCAN+rVV10": {"on_each_member's_sign": {"agree": 2, "disagree": 0}, "on_each_pair's_order": {"agree": 1, "disagree": 0}, "mean_difference": -0.485, "mean_absolute_difference_as_percent_of_the_mean_size": 12.7, "mean_absolute_difference_in_changes_between_members_as_percent_of_their_mean_size": 9.2}, "RPBE against r²SCAN+rVV10": {"on_each_member's_sign": {"agree": 2, "disagree": 0}, "on_each_pair's_order": {"agree": 1, "disagree": 0}, "mean_difference": -0.45, "mean_absolute_difference_as_percent_of_the_mean_size": 11.8, "mean_absolute_difference_in_changes_between_members_as_percent_of_their_mean_size": 10.4}}}, {"quantity": "the upward polarisation in the film's middle, as a share of the bulk's at the same strain, after relaxing from the upward state", "methods_and_checks": ["Each is a shorted, periodic stack at 0 K, relaxed in r²SCAN+rVV10 in VASP from one domain, with interfaces that the learned potential PET-MAD proposed. The other methods are single points on that structure. The electrodes are strained onto the film, by amounts and in cells that can differ between members. An alloy is one ordered arrangement. A stack with an electrode of pure Fe, Co or Ni has collinear spin, and any other has no spin, even if it's magnetic. The barriers' changes on switching also miss our mark. Eight are a mean of 0.7 eV (130%) from measured ones, which is worse than guessing no change. SrRuO₃'s screening length on BaTiO₃ is 2.1 and 3.4 times two measured ones. An electrode twice as thick moved two stacks' changes by 0.05 eV (14 and 10%). Faces of nearly the same energy can have very different barriers, and the search can miss a lower one. Between HfO₂, Hf₀.₅Zr₀.₅O₂ and ZrO₂ on one electrode, beyond the usual shift between those films, 30% of the barriers differed by over 0.25 eV (14% of their mean), and the worst by 2.5 eV, which can reverse the change on switching. So such a difference may come from the face that was found, and not from the film or electrode."], "members": [{"member": "AlN", "note": "Its cell has 75 Å², with an electrode strained by up to 3%. It has doubts on a distorted electrode and spin. ", "r²SCAN+rVV10": 0.86}, {"member": "Al₀.₆₇Sc₀.₃₃N", "note": "Its cell has 83 Å², with an electrode strained by up to 6%. Polarised upwards: Its middle is no longer one crystal: its layers differ, or its cells side by side do, as in domains. So no barrier or polarisation is given. It has doubts on a distorted electrode."}, {"member": "GaN", "note": "Its cell has 79 Å², with an electrode strained by up to 3%. It has doubts on a distorted electrode and spin. ", "r²SCAN+rVV10": 0.93}]}, {"quantity": "the top electrode's electron barrier with the polarisation pointing away from it, less that with it pointing towards it, in eV", "methods_and_checks": ["Each is a shorted, periodic stack at 0 K, relaxed in r²SCAN+rVV10 in VASP from one domain, with interfaces that the learned potential PET-MAD proposed. The other methods are single points on that structure. The electrodes are strained onto the film, by amounts and in cells that can differ between members. An alloy is one ordered arrangement. A stack with an electrode of pure Fe, Co or Ni has collinear spin, and any other has no spin, even if it's magnetic. A barrier is the distance from the Fermi level to the film's band edge, extrapolated to its outermost cations along the straight line of the electrostatic potential at its middle's atoms, whose slope is the field. In a polar (001) fluorite that line is fitted with a tail from each face, which falls to 31% a plane, so its field is the one that the middle would have without the faces' distortions. A cubic electrode on a perovskite starts from one registry in both polarities, and otherwise each polarity has its own lowest interfaces. A change in their bonding can outweigh the imperfect screening, and reverse the sign. The barriers' changes on switching also miss our mark. Eight are a mean of 0.7 eV (130%) from measured ones, which is worse than guessing no change. SrRuO₃'s screening length on BaTiO₃ is 2.1 and 3.4 times two measured ones. An electrode twice as thick moved two stacks' changes by 0.05 eV (14 and 10%). Faces of nearly the same energy can have very different barriers, and the search can miss a lower one. Between HfO₂, Hf₀.₅Zr₀.₅O₂ and ZrO₂ on one electrode, beyond the usual shift between those films, 30% of the barriers differed by over 0.25 eV (14% of their mean), and the worst by 2.5 eV, which can reverse the change on switching. So such a difference may come from the face that was found, and not from the film or electrode."], "members": [{"member": "AlN", "note": "Its cell has 75 Å², with an electrode strained by up to 3%. It has doubts on a distorted electrode and spin. ", "r²SCAN+rVV10": 4.97, "PBEsol": 4.5, "LDA": 4.52, "RPBE": 4.59, "TASK": 5.47}, {"member": "GaN", "note": "Its cell has 79 Å², with an electrode strained by up to 3%. It has doubts on a distorted electrode and spin. ", "r²SCAN+rVV10": 3.24, "PBEsol": 2.93, "LDA": 2.94, "RPBE": 3.0}], "agreement": {"margin": 0.05, "all methods": {"on_each_member's_sign": {"agree": 2, "disagree": 0}, "on_each_pair's_order": {"agree": 1, "disagree": 0}}, "PBEsol against r²SCAN+rVV10": {"on_each_member's_sign": {"agree": 2, "disagree": 0}, "on_each_pair's_order": {"agree": 1, "disagree": 0}, "mean_difference": -0.39, "mean_absolute_difference_as_percent_of_the_mean_size": 9.5, "mean_absolute_difference_in_changes_between_members_as_percent_of_their_mean_size": 9.2}, "LDA against r²SCAN+rVV10": {"on_each_member's_sign": {"agree": 2, "disagree": 0}, "on_each_pair's_order": {"agree": 1, "disagree": 0}, "mean_difference": -0.375, "mean_absolute_difference_as_percent_of_the_mean_size": 9.1, "mean_absolute_difference_in_changes_between_members_as_percent_of_their_mean_size": 8.7}, "RPBE against r²SCAN+rVV10": {"on_each_member's_sign": {"agree": 2, "disagree": 0}, "on_each_pair's_order": {"agree": 1, "disagree": 0}, "mean_difference": -0.31, "mean_absolute_difference_as_percent_of_the_mean_size": 7.6, "mean_absolute_difference_in_changes_between_members_as_percent_of_their_mean_size": 8.1}}}, {"quantity": "the top electrode's effective screening length, in Å", "methods_and_checks": ["Each is a shorted, periodic stack at 0 K, relaxed in r²SCAN+rVV10 in VASP from one domain, with interfaces that the learned potential PET-MAD proposed. The other methods are single points on that structure. The electrodes are strained onto the film, by amounts and in cells that can differ between members. An alloy is one ordered arrangement. A stack with an electrode of pure Fe, Co or Ni has collinear spin, and any other has no spin, even if it's magnetic. A barrier is the distance from the Fermi level to the film's band edge, extrapolated to its outermost cations along the straight line of the electrostatic potential at its middle's atoms, whose slope is the field. In a polar (001) fluorite that line is fitted with a tail from each face, which falls to 31% a plane, so its field is the one that the middle would have without the faces' distortions. The effective screening length is ε₀ times the barrier's change on switching, over the displacement field's. A cubic electrode on a perovskite starts from one registry in both polarities, and otherwise each polarity has its own lowest interfaces. A change in their bonding can outweigh the imperfect screening, and reverse the sign. The barriers' changes on switching also miss our mark. Eight are a mean of 0.7 eV (130%) from measured ones, which is worse than guessing no change. SrRuO₃'s screening length on BaTiO₃ is 2.1 and 3.4 times two measured ones. An electrode twice as thick moved two stacks' changes by 0.05 eV (14 and 10%). Faces of nearly the same energy can have very different barriers, and the search can miss a lower one. Between HfO₂, Hf₀.₅Zr₀.₅O₂ and ZrO₂ on one electrode, beyond the usual shift between those films, 30% of the barriers differed by over 0.25 eV (14% of their mean), and the worst by 2.5 eV, which can reverse the change on switching. So such a difference may come from the face that was found, and not from the film or electrode."], "members": [{"member": "AlN", "note": "Its cell has 75 Å², with an electrode strained by up to 3%. It has doubts on a distorted electrode and spin. ", "r²SCAN+rVV10": 0.211}, {"member": "GaN", "note": "Its cell has 79 Å², with an electrode strained by up to 3%. It has doubts on a distorted electrode and spin. ", "r²SCAN+rVV10": 0.124}]}, {"quantity": "the field along the polarisation, in MV/cm", "methods_and_checks": ["Each is a shorted, periodic stack at 0 K, relaxed in r²SCAN+rVV10 in VASP from one domain, with interfaces that the learned potential PET-MAD proposed. The other methods are single points on that structure. The electrodes are strained onto the film, by amounts and in cells that can differ between members. An alloy is one ordered arrangement. A stack with an electrode of pure Fe, Co or Ni has collinear spin, and any other has no spin, even if it's magnetic. A barrier is the distance from the Fermi level to the film's band edge, extrapolated to its outermost cations along the straight line of the electrostatic potential at its middle's atoms, whose slope is the field. In a polar (001) fluorite that line is fitted with a tail from each face, which falls to 31% a plane, so its field is the one that the middle would have without the faces' distortions. A cubic electrode on a perovskite starts from one registry in both polarities, and otherwise each polarity has its own lowest interfaces. A change in their bonding can outweigh the imperfect screening, and reverse the sign. The barriers' changes on switching also miss our mark. Eight are a mean of 0.7 eV (130%) from measured ones, which is worse than guessing no change. SrRuO₃'s screening length on BaTiO₃ is 2.1 and 3.4 times two measured ones. An electrode twice as thick moved two stacks' changes by 0.05 eV (14 and 10%). Faces of nearly the same energy can have very different barriers, and the search can miss a lower one. Between HfO₂, Hf₀.₅Zr₀.₅O₂ and ZrO₂ on one electrode, beyond the usual shift between those films, 30% of the barriers differed by over 0.25 eV (14% of their mean), and the worst by 2.5 eV, which can reverse the change on switching. So such a difference may come from the face that was found, and not from the film or electrode."], "members": [{"member": "AlN", "note": "Its cell has 75 Å², with an electrode strained by up to 3%. It has doubts on a distorted electrode and spin. ", "r²SCAN+rVV10": -29.22, "PBEsol": -26.45, "LDA": -26.54, "RPBE": -26.99, "TASK": -32.13}, {"member": "GaN", "note": "Its cell has 79 Å², with an electrode strained by up to 3%. It has doubts on a distorted electrode and spin. ", "r²SCAN+rVV10": -17.95, "PBEsol": -16.25, "LDA": -16.32, "RPBE": -16.66}], "agreement": {"margin": 0.3, "all methods": {"on_each_member's_sign": {"agree": 2, "disagree": 0}, "on_each_pair's_order": {"agree": 1, "disagree": 0}}, "PBEsol against r²SCAN+rVV10": {"on_each_member's_sign": {"agree": 2, "disagree": 0}, "on_each_pair's_order": {"agree": 1, "disagree": 0}, "mean_difference": 2.23, "mean_absolute_difference_as_percent_of_the_mean_size": 9.5, "mean_absolute_difference_in_changes_between_members_as_percent_of_their_mean_size": 9.5}, "LDA against r²SCAN+rVV10": {"on_each_member's_sign": {"agree": 2, "disagree": 0}, "on_each_pair's_order": {"agree": 1, "disagree": 0}, "mean_difference": 2.15, "mean_absolute_difference_as_percent_of_the_mean_size": 9.1, "mean_absolute_difference_in_changes_between_members_as_percent_of_their_mean_size": 9.3}, "RPBE against r²SCAN+rVV10": {"on_each_member's_sign": {"agree": 2, "disagree": 0}, "on_each_pair's_order": {"agree": 1, "disagree": 0}, "mean_difference": 1.76, "mean_absolute_difference_as_percent_of_the_mean_size": 7.5, "mean_absolute_difference_in_changes_between_members_as_percent_of_their_mean_size": 8.3}}}]}